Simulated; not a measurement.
{"formula": "Hf2RuPdSb2", "space_group": "I-42d", "property": "elastic stiffness", "method": {"name": "r²SCAN, from the stresses under strains of about 1% with the atoms relaxed, at 0 K", "program": "dft", "known_error": "In our tests of r²SCAN on semiconductors and insulators without moments, the bulk modulus was typically 6% from the measured one (167 crystals), and the shear modulus 4%, mostly too high (57)."}, "notes": ["The constants are the independent ones, in Voigt's notation, with x along a and y in the plane of a and b.", "The first three moduli are a polycrystal's, as Hill's means of Reuss's and Voigt's bounds, and they give the sound speeds and the Debye temperature. The hydrostatic bulk modulus is a single crystal's, in the limit of zero pressure. The minimum conductivity is Cahill's estimate of what vibrations alone would carry in the same solid fully disordered, at high temperature, and isn't the crystal's.", "An elastically stable crystal can still have unstable vibrations.", "The values leave out spin–orbit coupling."], "caution": "The crystal's structure or ground state is in some doubt; see the notes after the results.", "structure": {"cell": {"a": 6.305, "c": 12.571}, "sites": [["Hf", "8d", 0.244, 0.25, 0.125], ["Ru", "4a", 0, 0, 0], ["Pd", "4b", 0, 0, 0.5], ["Sb", "8d", 0.7554, 0.25, 0.125]], "relaxed_in": "r²SCAN", "starting_structure": "a calculated one from the Open Quantum Materials Database"}, "values": {"bulk_modulus_GPa": 146, "shear_modulus_GPa": 65.4, "young_modulus_GPa": 171, "poisson_ratio": 0.31, "elastically_stable": true, "elastic_constants_GPa": {"C11": 222, "C12": 107, "C13": 108, "C33": 227, "C44": 71.4, "C66": 70.1}, "density_g_per_cm3": 10.7, "hydrostatic_bulk_modulus_GPa": 146, "bulk_modulus_bounds_GPa": [146, 146], "shear_modulus_bounds_GPa": [65.1, 65.7], "universal_anisotropy_index": 0.05, "bulk_over_shear_modulus": 2.24, "young_moduli_along_x_y_z_GPa": [152, 152, 156], "linear_compressibilities_along_x_y_z_per_TPa": [2.31, 2.31, 2.21], "longitudinal_sound_speed_km_per_s": 4.66, "transverse_sound_speed_km_per_s": 2.47, "mean_sound_speed_km_per_s": 2.76, "debye_temperature_K": 299, "minimum_lattice_thermal_conductivity_W_per_m_K": 0.71}, "ground_state": {"method": "r²SCAN", "program": "dft", "energy_above_hull_meV_per_atom": 0, "magnetic_order": "none"}, "notes_on_the_results": {"notes": ["The remaining notes are on the crystal's structure and ground state.", "Without spin–orbit coupling, a narrow gap in r²SCAN of a compound of Sb, Te, Hg or Tl can be too wide as well as too narrow."]}, "run_times": {"this_property": ["r²SCAN relaxation in a fixed cell for the elastic constants, 4 runs (12 atoms, 200 k-points, 4 steps): 33 to 49 s each on 16 vCPUs (AMD EPYC), summing to 2.8 min."]}}